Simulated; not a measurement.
{"material": "Hg₀.₃₇₅Cd₀.₆₂₅Se/Al₀.₀₆₂₅Ga₀.₉₃₇₅Sb on GaSb(110)", "family": "junctions between semiconductors of different families", "design": {"substrate": "GaSb", "face": "110", "first": "Hg0.375Cd0.625Se", "second": "Al0.0625Ga0.9375Sb"}, "junction": "Hg₀.₃₇₅Cd₀.₆₂₅Se/Al₀.₀₆₂₅Ga₀.₉₃₇₅Sb on GaSb(110)", "substrate": "GaSb", "face": "110", "method": "VASP. Each layer is strained to the substrate's lattice and relaxed in r²SCAN+rVV10. Its band edges are HSE06's, plus the shift that spin–orbit coupling gives the valence edge in r²SCAN. A superlattice of the two, relaxed in r²SCAN, lines them up. An alloy's conduction edge is the centre of its lowest unfolded valley. Its valence edge comes from the centre of its cell's three top levels, split again by the standard three-band formula, with its parents' calculated splitting under this strain and the cell's own strength of spin–orbit coupling.", "check_against_measurements": {"summary": "Against 14 measured junctions between families, the barrier for holes missed by 0.38 eV on average and by up to 0.75. Ten have germanium or its tin alloy as one side, six of them from one laboratory, and all ten steps came out too large in size. Only two join a III–V to a II–VI, and both came out about 0.2 eV too small. The other two, with silicon and copper chloride, came out 0.6 eV too small, and silicon-rich layers were left out of these rules after that was seen. Ten were measured on (001), where the offset depends on the interface's make-up, and all were calculated on (110). Barriers for electrons missed by 0.34 on average, their changes were no better than predicting none, and the gaps weren't scored.", "properties": {"barrier for holes": {"bar": "missed, with values 0.38 eV off on average against a bar of 0.34, though its error in a change is 0.17 where predicting no change has 0.49", "least_change_taken_as_resolved": "0.65 eV"}}, "failed": {"barrier for electrons": "an error in a change of 0.34 eV, against a bar of 0.17 and 0.33 for predicting no change"}}, "limits": "The atoms are at rest and the interfaces abrupt. Each layer is taken as coherent and uniform, whether or not it could be grown so. This method's gaps are mostly too small, by up to about 0.3 eV in cubic III–V compounds, 0.5 in cubic II–VI ones and 0.9 in ZnO, so it can close a narrow gap that is really open. Real interfaces between families mix and dope each other, which is left out. Against the centre of the top levels in cells of 256 atoms, in r²SCAN without spin–orbit coupling, an alloy's valence edge was mostly within 0.04 eV, but up to 0.12 too low in alloys of very unlike anions, whose highest, partly localised level lay up to 0.18 above it. The small cell also mixes the valleys, so the conduction edge can lie 0.3 eV above the cell's lowest level, and is then uncertain by about 0.1.", "definition": "A barrier is the step in energy that a carrier meets in passing from the first layer into the second, as the mean of the superlattice's two interfaces. For electrons it is the second layer's conduction edge less the first's, and for holes the first layer's valence edge less the second's.", "barriers_eV": {"HSE06": {"electrons": 0.994, "holes": -0.937}, "HSE06 with spin–orbit coupling": {"electrons": 0.994, "holes": -1.059}}, "alignment_as_calculated": "of type III (a broken gap), with electrons in the first layer and holes in the second, whose edges overlap by 0.35 eV (within the method's error of touching)", "first_layer": {"material": "Hg0.375Cd0.625Se", "cell": "one special quasirandom structure of 32 atoms", "unstrained_a_by_Vegards_law_A": 6.133, "mean_strain_in_plane_percent": -0.39, "strain_along_growth_axis_percent": 0.42, "mean_tensile_stress_in_plane_GPa": -0.3, "mean_bond_lengths_A": {"Cd–Se": 2.645, "Hg–Se": 2.666}, "band_gap_eV": {"HSE06": 0.803, "HSE06 with spin–orbit coupling": 0.705}, "HSE06_valleys_above_conduction_edge_eV": {"Γ": [0.0], "L": [1.9, 1.9, 1.84, 1.84], "X": [3.0, 3.0, 3.0], "Δ": [3.08, 3.08, 3.06]}, "splitting_of_top_two_valence_bands_from_its_parents_under_this_strain_eV": 0.021, "small_cells_own_highest_level_above_the_valence_edge_eV": -0.004, "structure_before_relaxing": {"cell_A": [[8.639, 0.0, 0.0], [0.0, 12.218, 0.0], [0.0, 0.0, 8.694]], "symbols": ["Hg", "Se", "Hg", "Se", "Cd", "Se", "Hg", "Se", "Hg", "Se", "Cd", "Se", "Hg", "Se", "Cd", "Se", "Cd", "Se", "Cd", "Se", "Cd", "Se", "Cd", "Se", "Hg", "Se", "Cd", "Se", "Cd", "Se", "Cd", "Se"], "positions_A": [[0.0, 0.0, 1.087], [0.0, 1.527, 3.26], [2.16, 3.054, 3.26], [2.16, 4.582, 1.087], [0.0, 0.0, 5.434], [0.0, 1.527, 7.607], [2.16, 3.054, 7.607], [2.16, 4.582, 5.434], [0.0, 6.109, 1.087], [0.0, 7.636, 3.26], [2.16, 9.164, 3.26], [2.16, 10.691, 1.087], [0.0, 6.109, 5.434], [0.0, 7.636, 7.607], [2.16, 9.164, 7.607], [2.16, 10.691, 5.434], [4.32, 0.0, 1.087], [4.32, 1.527, 3.26], [6.48, 3.054, 3.26], [6.48, 4.582, 1.087], [4.32, 0.0, 5.434], [4.32, 1.527, 7.607], [6.48, 3.054, 7.607], [6.48, 4.582, 5.434], [4.32, 6.109, 1.087], [4.32, 7.636, 3.26], [6.48, 9.164, 3.26], [6.48, 10.691, 1.087], [4.32, 6.109, 5.434], [4.32, 7.636, 7.607], [6.48, 9.164, 7.607], [6.48, 10.691, 5.434]]}, "structure_after_relaxing": {"cell_A": [[8.639, 0.0, 0.0], [0.0, 12.218, 0.0], [0.0, 0.0, 8.71]], "symbols": ["Hg", "Se", "Hg", "Se", "Cd", "Se", "Hg", "Se", "Hg", "Se", "Cd", "Se", "Hg", "Se", "Cd", "Se", "Cd", "Se", "Cd", "Se", "Cd", "Se", "Cd", "Se", "Hg", "Se", "Cd", "Se", "Cd", "Se", "Cd", "Se"], "positions_A": [[-0.006, -0.007, 1.089], [-0.014, 1.516, 3.28], [2.166, 3.047, 3.271], [2.16, 4.574, 1.089], [0.002, -0.007, 5.443], [-0.014, 1.516, 7.607], [2.166, 3.047, 7.616], [2.17, 4.59, 5.443], [-0.005, 6.123, 1.089], [-0.001, 7.662, 3.266], [2.164, 9.177, 3.27], [2.175, 10.676, 1.089], [-0.008, 6.122, 5.443], [-0.001, 7.662, 7.621], [2.164, 9.177, 7.617], [2.162, 10.69, 5.443], [4.317, 0.006, 1.089], [4.34, 1.504, 3.267], [6.479, 3.061, 3.27], [6.481, 4.555, 1.089], [4.321, -0.001, 5.444], [4.34, 1.504, 7.62], [6.479, 3.061, 7.617], [6.465, 4.567, 5.443], [4.326, 6.123, 1.089], [4.318, 7.644, 3.282], [6.473, 9.174, 3.271], [6.456, 10.668, 1.089], [4.326, 6.119, 5.443], [4.318, 7.644, 7.605], [6.473, 9.174, 7.616], [6.48, 10.685, 5.443]]}}, "second_layer": {"material": "Al0.0625Ga0.9375Sb", "cell": "one special quasirandom structure of 32 atoms", "unstrained_a_by_Vegards_law_A": 6.113, "mean_strain_in_plane_percent": -0.07, "strain_along_growth_axis_percent": 0.04, "mean_tensile_stress_in_plane_GPa": -0.1, "mean_bond_lengths_A": {"Al–Sb": 2.659, "Ga–Sb": 2.645}, "band_gap_eV": {"HSE06": 0.86, "HSE06 with spin–orbit coupling": 0.64}, "HSE06_valleys_above_conduction_edge_eV": {"Γ": [0.0], "L": [0.18, 0.18, 0.17, 0.17], "Δ": [0.51, 0.51, 0.51], "X": [0.57, 0.57, 0.57]}, "splitting_of_top_two_valence_bands_from_its_parents_under_this_strain_eV": 0.006, "small_cells_own_highest_level_above_the_valence_edge_eV": -0.0, "structure_before_relaxing": {"cell_A": [[8.639, 0.0, 0.0], [0.0, 12.218, 0.0], [0.0, 0.0, 8.648]], "symbols": ["Al", "Sb", "Ga", "Sb", "Ga", "Sb", "Ga", "Sb", "Ga", "Sb", "Ga", "Sb", "Ga", "Sb", "Ga", "Sb", "Ga", "Sb", "Ga", "Sb", "Ga", "Sb", "Ga", "Sb", "Ga", "Sb", "Ga", "Sb", "Ga", "Sb", "Ga", "Sb"], "positions_A": [[0.0, 0.0, 1.081], [0.0, 1.527, 3.243], [2.16, 3.054, 3.243], [2.16, 4.582, 1.081], [0.0, 0.0, 5.405], [0.0, 1.527, 7.567], [2.16, 3.054, 7.567], [2.16, 4.582, 5.405], [0.0, 6.109, 1.081], [0.0, 7.636, 3.243], [2.16, 9.164, 3.243], [2.16, 10.691, 1.081], [0.0, 6.109, 5.405], [0.0, 7.636, 7.567], [2.16, 9.164, 7.567], [2.16, 10.691, 5.405], [4.32, 0.0, 1.081], [4.32, 1.527, 3.243], [6.48, 3.054, 3.243], [6.48, 4.582, 1.081], [4.32, 0.0, 5.405], [4.32, 1.527, 7.567], [6.48, 3.054, 7.567], [6.48, 4.582, 5.405], [4.32, 6.109, 1.081], [4.32, 7.636, 3.243], [6.48, 9.164, 3.243], [6.48, 10.691, 1.081], [4.32, 6.109, 5.405], [4.32, 7.636, 7.567], [6.48, 9.164, 7.567], [6.48, 10.691, 5.405]]}, "structure_after_relaxing": {"cell_A": [[8.639, 0.0, 0.0], [0.0, 12.218, 0.0], [0.0, 0.0, 8.649]], "symbols": ["Al", "Sb", "Ga", "Sb", "Ga", "Sb", "Ga", "Sb", "Ga", "Sb", "Ga", "Sb", "Ga", "Sb", "Ga", "Sb", "Ga", "Sb", "Ga", "Sb", "Ga", "Sb", "Ga", "Sb", "Ga", "Sb", "Ga", "Sb", "Ga", "Sb", "Ga", "Sb"], "positions_A": [[-0.0, 0.001, 1.08], [-0.0, 1.535, 3.252], [2.162, 3.059, 3.245], [2.16, 4.581, 1.08], [0.0, 0.002, 5.407], [0.0, 1.537, 7.558], [2.163, 3.06, 7.562], [2.162, 4.586, 5.404], [-0.0, 6.109, 1.084], [0.0, 7.636, 3.245], [2.163, 9.16, 3.244], [2.169, 10.681, 1.08], [0.0, 6.11, 5.408], [-0.0, 7.636, 7.57], [2.164, 9.159, 7.564], [2.16, 10.69, 5.404], [4.32, -0.002, 1.084], [4.32, 1.526, 3.245], [6.477, 3.059, 3.245], [6.48, 4.581, 1.08], [4.32, 0.0, 5.408], [4.32, 1.527, 7.57], [6.477, 3.06, 7.562], [6.477, 4.586, 5.404], [4.32, 6.109, 1.084], [4.32, 7.632, 3.248], [6.476, 9.16, 3.244], [6.47, 10.681, 1.08], [4.32, 6.109, 5.408], [4.32, 7.631, 7.567], [6.476, 9.159, 7.564], [6.479, 10.69, 5.404]]}}, "superlattice_before_relaxing": {"cell_A": [[8.639, 0.0, 0.0], [0.0, 12.218, 0.0], [0.0, 0.0, 34.717]], "symbols": ["Hg", "Se", "Hg", "Se", "Cd", "Se", "Hg", "Se", "Hg", "Se", "Cd", "Se", "Hg", "Se", "Cd", "Se", "Cd", "Se", "Cd", "Se", "Cd", "Se", "Cd", "Se", "Hg", "Se", "Cd", "Se", "Cd", "Se", "Cd", "Se", "Hg", "Se", "Hg", "Se", "Cd", "Se", "Hg", "Se", "Hg", "Se", "Cd", "Se", "Hg", "Se", "Cd", "Se", "Cd", "Se", "Cd", "Se", "Cd", "Se", "Cd", "Se", "Hg", "Se", "Cd", "Se", "Cd", "Se", "Cd", "Se", "Al", "Sb", "Ga", "Sb", "Ga", "Sb", "Ga", "Sb", "Ga", "Sb", "Ga", "Sb", "Ga", "Sb", "Ga", "Sb", "Ga", "Sb", "Ga", "Sb", "Ga", "Sb", "Ga", "Sb", "Ga", "Sb", "Ga", "Sb", "Ga", "Sb", "Ga", "Sb", "Al", "Sb", "Ga", "Sb", "Ga", "Sb", "Ga", "Sb", "Ga", "Sb", "Ga", "Sb", "Ga", "Sb", "Ga", "Sb", "Ga", "Sb", "Ga", "Sb", "Ga", "Sb", "Ga", "Sb", "Ga", "Sb", "Ga", "Sb", "Ga", "Sb", "Ga", "Sb"], "positions_A": [[8.633, 12.211, 1.089], [8.626, 1.516, 3.28], [2.166, 3.047, 3.271], [2.16, 4.574, 1.089], [0.002, 12.211, 5.443], [8.626, 1.516, 7.607], [2.166, 3.047, 7.616], [2.17, 4.59, 5.443], [8.634, 6.123, 1.089], [8.638, 7.662, 3.266], [2.164, 9.177, 3.27], [2.175, 10.676, 1.089], [8.632, 6.122, 5.443], [8.638, 7.662, 7.621], [2.164, 9.177, 7.617], [2.162, 10.69, 5.443], [4.317, 0.006, 1.089], [4.34, 1.504, 3.267], [6.479, 3.061, 3.27], [6.481, 4.555, 1.089], [4.321, 12.217, 5.444], [4.34, 1.504, 7.62], [6.479, 3.061, 7.617], [6.465, 4.567, 5.443], [4.326, 6.123, 1.089], [4.318, 7.644, 3.282], [6.473, 9.174, 3.271], [6.456, 10.668, 1.089], [4.326, 6.119, 5.443], [4.318, 7.644, 7.605], [6.473, 9.174, 7.616], [6.48, 10.685, 5.443], [8.633, 12.211, 9.798], [8.626, 1.516, 11.989], [2.166, 3.047, 11.98], [2.16, 4.574, 9.798], [0.002, 12.211, 14.153], [8.626, 1.516, 16.317], [2.166, 3.047, 16.326], [2.17, 4.59, 14.153], [8.634, 6.123, 9.798], [8.638, 7.662, 11.975], [2.164, 9.177, 11.98], [2.175, 10.676, 9.798], [8.632, 6.122, 14.153], [8.638, 7.662, 16.331], [2.164, 9.177, 16.326], [2.162, 10.69, 14.153], [4.317, 0.006, 9.798], [4.34, 1.504, 11.977], [6.479, 3.061, 11.979], [6.481, 4.555, 9.798], [4.321, 12.217, 14.153], [4.34, 1.504, 16.329], [6.479, 3.061, 16.327], [6.465, 4.567, 14.153], [4.326, 6.123, 9.798], [4.318, 7.644, 11.992], [6.473, 9.174, 11.98], [6.456, 10.668, 9.798], [4.326, 6.119, 14.153], [4.318, 7.644, 16.314], [6.473, 9.174, 16.326], [6.48, 10.685, 14.153], [8.639, 0.001, 18.499], [8.639, 1.535, 20.672], [2.162, 3.059, 20.664], [2.16, 4.581, 18.499], [-0.0, 0.002, 22.826], [0.0, 1.537, 24.977], [2.163, 3.06, 24.981], [2.162, 4.586, 22.823], [8.639, 6.109, 18.503], [0.0, 7.636, 20.665], [2.163, 9.16, 20.663], [2.169, 10.681, 18.499], [-0.0, 6.11, 22.827], [-0.0, 7.636, 24.989], [2.164, 9.159, 24.983], [2.16, 10.69, 22.823], [4.32, 12.216, 18.503], [4.32, 1.526, 20.664], [6.477, 3.059, 20.664], [6.48, 4.581, 18.499], [4.32, 0.0, 22.827], [4.32, 1.527, 24.989], [6.477, 3.06, 24.981], [6.477, 4.586, 22.823], [4.32, 6.109, 18.503], [4.32, 7.632, 20.667], [6.476, 9.16, 20.663], [6.47, 10.681, 18.499], [4.32, 6.109, 22.827], [4.32, 7.631, 24.986], [6.476, 9.159, 24.983], [6.479, 10.69, 22.824], [8.639, 0.001, 27.148], [8.639, 1.535, 29.32], [2.162, 3.059, 29.313], [2.16, 4.581, 27.148], [-0.0, 0.002, 31.475], [0.0, 1.537, 33.626], [2.163, 3.06, 33.63], [2.162, 4.586, 31.472], [8.639, 6.109, 27.152], [0.0, 7.636, 29.313], [2.163, 9.16, 29.312], [2.169, 10.681, 27.147], [-0.0, 6.11, 31.476], [-0.0, 7.636, 33.638], [2.164, 9.159, 33.632], [2.16, 10.69, 31.472], [4.32, 12.216, 27.152], [4.32, 1.526, 29.313], [6.477, 3.059, 29.313], [6.48, 4.581, 27.148], [4.32, 0.0, 31.476], [4.32, 1.527, 33.638], [6.477, 3.06, 33.63], [6.477, 4.586, 31.472], [4.32, 6.109, 27.152], [4.32, 7.632, 29.316], [6.476, 9.16, 29.312], [6.47, 10.681, 27.147], [4.32, 6.109, 31.476], [4.32, 7.631, 33.635], [6.476, 9.159, 33.632], [6.479, 10.69, 31.472]]}, "superlattice_after_relaxing": {"cell_A": [[8.639, 0.0, 0.0], [0.0, 12.218, 0.0], [0.0, 0.0, 34.717]], "symbols": ["Hg", "Se", "Hg", "Se", "Cd", "Se", "Hg", "Se", "Hg", "Se", "Cd", "Se", "Hg", "Se", "Cd", "Se", "Cd", "Se", "Cd", "Se", "Cd", "Se", "Cd", "Se", "Hg", "Se", "Cd", "Se", "Cd", "Se", "Cd", "Se", "Hg", "Se", "Hg", "Se", "Cd", "Se", "Hg", "Se", "Hg", "Se", "Cd", "Se", "Hg", "Se", "Cd", "Se", "Cd", "Se", "Cd", "Se", "Cd", "Se", "Cd", "Se", "Hg", "Se", "Cd", "Se", "Cd", "Se", "Cd", "Se", "Al", "Sb", "Ga", "Sb", "Ga", "Sb", "Ga", "Sb", "Ga", "Sb", "Ga", "Sb", "Ga", "Sb", "Ga", "Sb", "Ga", "Sb", "Ga", "Sb", "Ga", "Sb", "Ga", "Sb", "Ga", "Sb", "Ga", "Sb", "Ga", "Sb", "Ga", "Sb", "Al", "Sb", "Ga", "Sb", "Ga", "Sb", "Ga", "Sb", "Ga", "Sb", "Ga", "Sb", "Ga", "Sb", "Ga", "Sb", "Ga", "Sb", "Ga", "Sb", "Ga", "Sb", "Ga", "Sb", "Ga", "Sb", "Ga", "Sb", "Ga", "Sb", "Ga", "Sb"], "positions_A": [[8.635, 12.254, 0.897], [8.621, 1.275, 3.304], [2.15, 2.805, 3.224], [2.161, 4.435, 1.069], [0.001, 11.981, 5.472], [8.628, 1.293, 7.629], [2.166, 2.838, 7.578], [2.169, 4.364, 5.404], [8.637, 6.103, 0.888], [8.639, 7.407, 3.267], [2.158, 8.919, 3.25], [2.141, 10.526, 1.083], [8.631, 5.905, 5.463], [8.639, 7.437, 7.642], [2.164, 8.958, 7.594], [2.163, 10.461, 5.414], [4.318, -0.126, 1.062], [4.342, 1.283, 3.306], [6.49, 2.83, 3.237], [6.48, 4.422, 1.08], [4.322, 11.991, 5.481], [4.339, 1.284, 7.648], [6.481, 2.842, 7.593], [6.465, 4.343, 5.417], [4.323, 6.112, 0.912], [4.319, 7.408, 3.296], [6.48, 8.919, 3.247], [6.494, 10.522, 1.079], [4.326, 5.895, 5.462], [4.318, 7.419, 7.624], [6.473, 8.955, 7.593], [6.479, 10.456, 5.413], [8.63, 11.999, 9.827], [8.628, 1.289, 12.028], [2.169, 2.828, 11.951], [2.16, 4.352, 9.781], [0.006, 11.971, 14.187], [8.66, 1.378, 16.338], [2.199, 3.094, 16.561], [2.175, 4.332, 14.153], [8.637, 5.912, 9.831], [8.637, 7.431, 12.023], [2.162, 8.948, 11.948], [2.172, 10.454, 9.783], [8.651, 5.861, 14.19], [8.637, 7.482, 16.377], [2.17, 9.066, 16.4], [2.164, 10.452, 14.133], [4.315, -0.212, 9.83], [4.34, 1.275, 12.018], [6.48, 2.832, 11.945], [6.481, 4.337, 9.781], [4.314, 11.988, 14.2], [4.308, 1.347, 16.368], [6.465, 2.934, 16.376], [6.464, 4.338, 14.125], [4.324, 5.911, 9.826], [4.319, 7.418, 12.032], [6.474, 8.95, 11.956], [6.456, 10.446, 9.783], [4.314, 5.871, 14.181], [4.319, 7.456, 16.36], [6.467, 9.068, 16.394], [6.476, 10.461, 14.135], [8.638, 0.168, 18.425], [8.633, 1.726, 20.608], [2.156, 3.237, 20.737], [2.157, 4.811, 18.629], [0.001, 0.206, 22.78], [-0.0, 1.739, 24.945], [2.163, 3.26, 25.021], [2.163, 4.788, 22.868], [8.598, 6.26, 18.513], [-0.006, 7.853, 20.64], [2.158, 9.381, 20.684], [2.151, 10.849, 18.51], [-0.001, 6.309, 22.797], [-0.0, 7.841, 24.962], [2.163, 9.366, 25.006], [2.16, 10.894, 22.848], [4.321, 12.327, 18.505], [4.326, 1.73, 20.621], [6.483, 3.266, 20.699], [6.479, 4.712, 18.504], [4.318, 0.206, 22.792], [4.319, 1.728, 24.967], [6.475, 3.26, 25.009], [6.476, 4.787, 22.852], [4.357, 6.256, 18.516], [4.325, 7.859, 20.634], [6.481, 9.391, 20.696], [6.489, 10.846, 18.512], [4.32, 6.314, 22.788], [4.319, 7.837, 24.957], [6.476, 9.365, 25.009], [6.479, 10.9, 22.857], [8.639, 0.206, 27.115], [8.639, 1.747, 29.28], [2.165, 3.266, 29.352], [2.159, 4.787, 27.18], [-0.0, 0.21, 31.421], [0.001, 1.754, 33.545], [2.196, 3.208, 33.668], [2.165, 4.789, 31.525], [8.639, 6.313, 27.119], [-0.001, 7.842, 29.276], [2.163, 9.366, 29.346], [2.166, 10.887, 27.173], [-0.0, 6.306, 31.418], [-0.0, 7.848, 33.547], [2.161, 9.342, 33.656], [2.166, 10.912, 31.508], [4.32, 12.419, 27.128], [4.32, 1.734, 29.286], [6.474, 3.267, 29.351], [6.48, 4.785, 27.174], [4.319, 0.236, 31.454], [4.319, 1.663, 33.657], [6.444, 3.206, 33.671], [6.474, 4.788, 31.527], [4.32, 6.311, 27.116], [4.32, 7.839, 29.274], [6.475, 9.366, 29.347], [6.472, 10.886, 27.174], [4.32, 6.314, 31.416], [4.319, 7.842, 33.555], [6.477, 9.341, 33.652], [6.473, 10.913, 31.508]]}, "run_times": ["r²SCAN+rVV10 relaxation of a strained layer in VASP, 2 runs (32 atoms): 1,467 to 1,701 s each on 16 vCPUs (AMD EPYC).", "r²SCAN and HSE06 levels of a strained layer in VASP, 2 runs (32 atoms): 1,971 to 2,690 s each on 16 vCPUs (AMD EPYC, Intel Xeon).", "r²SCAN levels of a strained layer, without and with spin–orbit coupling, in VASP, 2 runs (32 atoms): 689 to 976 s each on 16 vCPUs (AMD EPYC).", "r²SCAN relaxation of the superlattice in VASP, 2 runs (128 atoms): 1,955 to 4,692 s each on 60 vCPUs (AMD EPYC)."]}